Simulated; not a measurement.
{"formula": "SrZnSi", "space_group": "P6_3/mmc", "property": "band gap", "method": {"name": "HSE06, without phonons or spin–orbit coupling", "program": "dft", "known_error": "In our tests HSE06 closed several narrow gaps, of up to 0.3 eV, and an optical one of 0.75 eV. A zero can also be false where the real crystal has a lower symmetry."}, "caution": "The crystal's structure or ground state is in some doubt; see the notes after the results.", "values": {"band_gap_eV": 0.0}, "structure": {"cell": {"a": 4.274, "c": 9.037}, "sites": [["Sr", "2a", 0, 0, 0], ["Zn", "2c", "1/3", "2/3", 0.25], ["Si", "2d", "1/3", "2/3", 0.75]], "relaxed_in": "r²SCAN", "starting_structure": "a calculated one from the Materials Project"}, "ground_state": {"method": "r²SCAN", "program": "dft", "energy_above_hull_meV_per_atom": 0, "band_gap_eV": 0.0, "magnetic_order": "none"}, "notes_on_the_results": {"notes": ["The valence and conduction bands overlap, by at least 0.35 eV.", "The remaining notes are on the crystal's structure and ground state.", "Learned potentials relaxed some other structures of this formula and put them higher, and DFT didn't calculate them, so one may still be lower."]}, "run_times": {"this_property": ["HSE06 single point with band energies (6 atoms, 147 k-points, bands at 1 k-point): 19 s on 16 vCPUs (AMD EPYC)."]}}